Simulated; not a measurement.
{"series": "Responses to fields and strains: AlN with n Ca on cation sites and n Hf on cation sites, in a cell of 48 formula units, stress-free", "what_changes": "the number n", "about": "These values are gathered from the members' own records, and the series may have further members that aren't given here. A pair of members is compared in the methods that have both. The methods disagree on it if two put it in opposite orders, each by more than any stated margin, and it's otherwise too close to tell if one is within that margin. Signs are counted likewise. A percentage is null where the mean size is within the margin. Agreement between methods doesn't show that they're right.", "quantities": [{"quantity": "the wurtzite phase's static permittivity along c", "methods_and_checks": ["DFT, for one domain at 0 K, from structures that the learned potential PET-MAD proposed. Each functional has its own relaxations. Against measurements, the static permittivity of stress-free cells in r²SCAN+rVV10 had errors of −35 to +15% (9 values) in AlN and its alloys."], "members": [{"member": "n = 0 (Al48N48)", "r²SCAN+rVV10": 9.15, "r²SCAN": 9.17, "PBEsol": 9.79, "LDA": 9.53, "HSE06": 9.15}, {"member": "n = 2 (Al44Ca2Hf2N48)", "r²SCAN+rVV10": 10.11, "r²SCAN": 10.13, "PBEsol": 10.81, "LDA": 10.54, "HSE06": 10.11}, {"member": "n = 4 (Al40Ca4Hf4N48)", "r²SCAN+rVV10": 10.94, "r²SCAN": 10.98, "PBEsol": 11.74, "LDA": 11.46, "HSE06": 10.92}, {"member": "n = 6 (Al36Ca6Hf6N48)", "r²SCAN+rVV10": 11.6, "r²SCAN": 11.62, "PBEsol": 12.44, "LDA": 12.23, "HSE06": 11.6}, {"member": "n = 8 (Al32Ca8Hf8N48)", "r²SCAN+rVV10": 12.53, "r²SCAN": 12.86, "PBEsol": 13.26, "LDA": 12.88, "HSE06": 13.32}, {"member": "n = 12 (Al24Ca12Hf12N48)", "r²SCAN+rVV10": 14.22, "r²SCAN": 13.94, "PBEsol": 15.21, "LDA": 15.57, "HSE06": 14.26}], "agreement": {"margin": 0.05, "all methods": {"on_each_member's_sign": {"agree": 6, "disagree": 0}, "on_each_pair's_order": {"agree": 15, "disagree": 0}}, "r²SCAN against r²SCAN+rVV10": {"on_each_member's_sign": {"agree": 6, "disagree": 0}, "on_each_pair's_order": {"agree": 15, "disagree": 0}, "mean_difference": 0.025, "mean_absolute_difference_as_percent_of_the_mean_size": 1.0, "mean_absolute_difference_in_changes_between_members_as_percent_of_their_mean_size": 9.3}, "PBEsol against r²SCAN+rVV10": {"on_each_member's_sign": {"agree": 6, "disagree": 0}, "on_each_pair's_order": {"agree": 15, "disagree": 0}, "mean_difference": 0.783, "mean_absolute_difference_as_percent_of_the_mean_size": 6.9, "mean_absolute_difference_in_changes_between_members_as_percent_of_their_mean_size": 6.7}, "LDA against r²SCAN+rVV10": {"on_each_member's_sign": {"agree": 6, "disagree": 0}, "on_each_pair's_order": {"agree": 15, "disagree": 0}, "mean_difference": 0.61, "mean_absolute_difference_as_percent_of_the_mean_size": 5.3, "mean_absolute_difference_in_changes_between_members_as_percent_of_their_mean_size": 17.6}, "HSE06 against r²SCAN+rVV10": {"on_each_member's_sign": {"agree": 6, "disagree": 0}, "on_each_pair's_order": {"agree": 15, "disagree": 0}, "mean_difference": 0.135, "mean_absolute_difference_as_percent_of_the_mean_size": 1.2, "mean_absolute_difference_in_changes_between_members_as_percent_of_their_mean_size": 12.5}}}, {"quantity": "the wurtzite phase's e33, in C/m²", "methods_and_checks": ["DFT, for one domain at 0 K, from structures that the learned potential PET-MAD proposed. Each functional has its own relaxations. Against measurements, the constants e of stress-free cells in r²SCAN+rVV10 had errors of −13 to +24% (14 values) in AlN and its alloys."], "members": [{"member": "n = 0 (Al48N48)", "r²SCAN+rVV10": 1.51, "r²SCAN": 1.46, "PBEsol": 1.59, "LDA": 1.64, "HSE06": 1.53}, {"member": "n = 2 (Al44Ca2Hf2N48)", "r²SCAN+rVV10": 1.72, "r²SCAN": 1.67, "PBEsol": 1.8, "LDA": 1.87, "HSE06": 1.75}, {"member": "n = 4 (Al40Ca4Hf4N48)", "r²SCAN+rVV10": 1.73, "r²SCAN": 1.67, "PBEsol": 1.83, "LDA": 1.91, "HSE06": 1.74}, {"member": "n = 6 (Al36Ca6Hf6N48)", "r²SCAN+rVV10": 1.94, "r²SCAN": 1.86, "PBEsol": 2.04, "LDA": 2.17, "HSE06": 1.94}, {"member": "n = 8 (Al32Ca8Hf8N48)", "r²SCAN+rVV10": 1.74, "r²SCAN": 1.61, "PBEsol": 1.85, "LDA": 1.99, "HSE06": 1.58}, {"member": "n = 12 (Al24Ca12Hf12N48)", "r²SCAN+rVV10": 2.58, "r²SCAN": 2.38, "PBEsol": 2.68, "LDA": 3.0, "HSE06": 2.57}], "agreement": {"margin": 0.015, "all methods": {"on_each_member's_sign": {"agree": 6, "disagree": 0}, "on_each_pair's_order": {"agree": 12, "disagree": 2, "too_close_to_tell": 1}}, "r²SCAN against r²SCAN+rVV10": {"on_each_member's_sign": {"agree": 6, "disagree": 0}, "on_each_pair's_order": {"agree": 12, "disagree": 1, "too_close_to_tell": 2}, "mean_difference": -0.095, "mean_absolute_difference_as_percent_of_the_mean_size": 5.1, "mean_absolute_difference_in_changes_between_members_as_percent_of_their_mean_size": 16.8}, "PBEsol against r²SCAN+rVV10": {"on_each_member's_sign": {"agree": 6, "disagree": 0}, "on_each_pair's_order": {"agree": 13, "disagree": 0, "too_close_to_tell": 2}, "mean_difference": 0.095, "mean_absolute_difference_as_percent_of_the_mean_size": 5.1, "mean_absolute_difference_in_changes_between_members_as_percent_of_their_mean_size": 3.5}, "LDA against r²SCAN+rVV10": {"on_each_member's_sign": {"agree": 6, "disagree": 0}, "on_each_pair's_order": {"agree": 13, "disagree": 0, "too_close_to_tell": 2}, "mean_difference": 0.227, "mean_absolute_difference_as_percent_of_the_mean_size": 12.1, "mean_absolute_difference_in_changes_between_members_as_percent_of_their_mean_size": 29.9}, "HSE06 against r²SCAN+rVV10": {"on_each_member's_sign": {"agree": 6, "disagree": 0}, "on_each_pair's_order": {"agree": 12, "disagree": 1, "too_close_to_tell": 2}, "mean_difference": -0.0183, "mean_absolute_difference_as_percent_of_the_mean_size": 2.0, "mean_absolute_difference_in_changes_between_members_as_percent_of_their_mean_size": 17.4}}}, {"quantity": "the wurtzite phase's d33 with its plane clamped, in pm/V", "methods_and_checks": ["DFT, for one domain at 0 K, from structures that the learned potential PET-MAD proposed. Each functional has its own relaxations. Against measurements, the constants d of stress-free cells in r²SCAN+rVV10 had errors of −22 to +28% (9 values) in AlN and its alloys."], "members": [{"member": "n = 0 (Al48N48)", "r²SCAN+rVV10": 3.92, "r²SCAN": 3.81, "PBEsol": 4.48, "LDA": 4.43, "HSE06": 4.02}, {"member": "n = 2 (Al44Ca2Hf2N48)", "r²SCAN+rVV10": 5.26, "r²SCAN": 5.1, "PBEsol": 6.0, "LDA": 5.97, "HSE06": 5.39}, {"member": "n = 4 (Al40Ca4Hf4N48)", "r²SCAN+rVV10": 5.96, "r²SCAN": 5.76, "PBEsol": 6.88, "LDA": 6.91, "HSE06": 6.08}, {"member": "n = 6 (Al36Ca6Hf6N48)", "r²SCAN+rVV10": 7.99, "r²SCAN": 7.6, "PBEsol": 9.2, "LDA": 9.48, "HSE06": 8.1}, {"member": "n = 8 (Al32Ca8Hf8N48)", "r²SCAN+rVV10": 7.77, "r²SCAN": 7.18, "PBEsol": 9.03, "LDA": 9.39, "HSE06": 7.22}, {"member": "n = 12 (Al24Ca12Hf12N48)", "r²SCAN+rVV10": 17.38, "r²SCAN": 15.23, "PBEsol": 19.96, "LDA": 22.79, "HSE06": 17.52}], "agreement": {"margin": 0.05, "all methods": {"on_each_member's_sign": {"agree": 6, "disagree": 0}, "on_each_pair's_order": {"agree": 15, "disagree": 0}}, "r²SCAN against r²SCAN+rVV10": {"on_each_member's_sign": {"agree": 6, "disagree": 0}, "on_each_pair's_order": {"agree": 15, "disagree": 0}, "mean_difference": -0.6, "mean_absolute_difference_as_percent_of_the_mean_size": 7.5, "mean_absolute_difference_in_changes_between_members_as_percent_of_their_mean_size": 15.1}, "PBEsol against r²SCAN+rVV10": {"on_each_member's_sign": {"agree": 6, "disagree": 0}, "on_each_pair's_order": {"agree": 15, "disagree": 0}, "mean_difference": 1.21, "mean_absolute_difference_as_percent_of_the_mean_size": 15.1, "mean_absolute_difference_in_changes_between_members_as_percent_of_their_mean_size": 15.5}, "LDA against r²SCAN+rVV10": {"on_each_member's_sign": {"agree": 6, "disagree": 0}, "on_each_pair's_order": {"agree": 15, "disagree": 0}, "mean_difference": 1.78, "mean_absolute_difference_as_percent_of_the_mean_size": 22.1, "mean_absolute_difference_in_changes_between_members_as_percent_of_their_mean_size": 35.9}, "HSE06 against r²SCAN+rVV10": {"on_each_member's_sign": {"agree": 6, "disagree": 0}, "on_each_pair's_order": {"agree": 15, "disagree": 0}, "mean_difference": 0.00833, "mean_absolute_difference_as_percent_of_the_mean_size": 2.4, "mean_absolute_difference_in_changes_between_members_as_percent_of_their_mean_size": 4.6}}}, {"quantity": "the wurtzite phase's thickness coupling kt², in %", "methods_and_checks": ["DFT, for one domain at 0 K, from structures that the learned potential PET-MAD proposed. Each functional has its own relaxations. Against measurements, the coupling of stress-free cells in r²SCAN+rVV10 had errors of −4 to +94% (7 values) in AlN and its alloys."], "members": [{"member": "n = 0 (Al48N48)", "r²SCAN+rVV10": 6.8, "r²SCAN": 6.4, "PBEsol": 7.6, "LDA": 7.9, "HSE06": 7.1}, {"member": "n = 2 (Al44Ca2Hf2N48)", "r²SCAN+rVV10": 9.2, "r²SCAN": 8.7, "PBEsol": 10.1, "LDA": 10.7, "HSE06": 9.5}, {"member": "n = 4 (Al40Ca4Hf4N48)", "r²SCAN+rVV10": 9.6, "r²SCAN": 9.0, "PBEsol": 10.8, "LDA": 11.5, "HSE06": 9.9}, {"member": "n = 6 (Al36Ca6Hf6N48)", "r²SCAN+rVV10": 13.1, "r²SCAN": 12.1, "PBEsol": 14.5, "LDA": 15.9, "HSE06": 13.3}, {"member": "n = 8 (Al32Ca8Hf8N48)", "r²SCAN+rVV10": 10.9, "r²SCAN": 9.2, "PBEsol": 12.5, "LDA": 14.1, "HSE06": 8.8}, {"member": "n = 12 (Al24Ca12Hf12N48)", "r²SCAN+rVV10": 26.3, "r²SCAN": 22.7, "PBEsol": 28.5, "LDA": 33.1, "HSE06": 26.3}], "agreement": {"margin": 0.15, "all methods": {"on_each_member's_sign": {"agree": 6, "disagree": 0}, "on_each_pair's_order": {"agree": 13, "disagree": 2}}, "r²SCAN against r²SCAN+rVV10": {"on_each_member's_sign": {"agree": 6, "disagree": 0}, "on_each_pair's_order": {"agree": 15, "disagree": 0}, "mean_difference": -1.3, "mean_absolute_difference_as_percent_of_the_mean_size": 10.3, "mean_absolute_difference_in_changes_between_members_as_percent_of_their_mean_size": 18.1}, "PBEsol against r²SCAN+rVV10": {"on_each_member's_sign": {"agree": 6, "disagree": 0}, "on_each_pair's_order": {"agree": 15, "disagree": 0}, "mean_difference": 1.35, "mean_absolute_difference_as_percent_of_the_mean_size": 10.7, "mean_absolute_difference_in_changes_between_members_as_percent_of_their_mean_size": 8.4}, "LDA against r²SCAN+rVV10": {"on_each_member's_sign": {"agree": 6, "disagree": 0}, "on_each_pair's_order": {"agree": 15, "disagree": 0}, "mean_difference": 2.88, "mean_absolute_difference_as_percent_of_the_mean_size": 22.8, "mean_absolute_difference_in_changes_between_members_as_percent_of_their_mean_size": 31.2}, "HSE06 against r²SCAN+rVV10": {"on_each_member's_sign": {"agree": 6, "disagree": 0}, "on_each_pair's_order": {"agree": 13, "disagree": 2}, "mean_difference": -0.167, "mean_absolute_difference_as_percent_of_the_mean_size": 4.2, "mean_absolute_difference_in_changes_between_members_as_percent_of_their_mean_size": 11.8}}}, {"quantity": "the wurtzite phase's C33, in GPa", "methods_and_checks": ["DFT, for one domain at 0 K, from structures that the learned potential PET-MAD proposed. Each functional has its own relaxations. Against measurements, the stiffness of stress-free cells in r²SCAN+rVV10 had errors of −16 to +14% (19 values) in AlN and its alloys."], "members": [{"member": "n = 0 (Al48N48)", "r²SCAN+rVV10": 384.0, "r²SCAN": 384.0, "PBEsol": 354.0, "LDA": 371.0, "HSE06": 381.0}, {"member": "n = 2 (Al44Ca2Hf2N48)", "r²SCAN+rVV10": 327.0, "r²SCAN": 327.0, "PBEsol": 300.0, "LDA": 314.0, "HSE06": 324.0}, {"member": "n = 4 (Al40Ca4Hf4N48)", "r²SCAN+rVV10": 290.0, "r²SCAN": 290.0, "PBEsol": 265.0, "LDA": 276.0, "HSE06": 286.0}, {"member": "n = 6 (Al36Ca6Hf6N48)", "r²SCAN+rVV10": 243.0, "r²SCAN": 244.0, "PBEsol": 222.0, "LDA": 229.0, "HSE06": 239.0}, {"member": "n = 8 (Al32Ca8Hf8N48)", "r²SCAN+rVV10": 224.0, "r²SCAN": 224.0, "PBEsol": 205.0, "LDA": 212.0, "HSE06": 219.0}, {"member": "n = 12 (Al24Ca12Hf12N48)", "r²SCAN+rVV10": 149.0, "r²SCAN": 156.0, "PBEsol": 134.0, "LDA": 132.0, "HSE06": 147.0}], "agreement": {"margin": 1.5, "all methods": {"on_each_member's_sign": {"agree": 6, "disagree": 0}, "on_each_pair's_order": {"agree": 15, "disagree": 0}}, "r²SCAN against r²SCAN+rVV10": {"on_each_member's_sign": {"agree": 6, "disagree": 0}, "on_each_pair's_order": {"agree": 15, "disagree": 0}, "mean_difference": 1.33, "mean_absolute_difference_as_percent_of_the_mean_size": 0.5, "mean_absolute_difference_in_changes_between_members_as_percent_of_their_mean_size": 2.5}, "PBEsol against r²SCAN+rVV10": {"on_each_member's_sign": {"agree": 6, "disagree": 0}, "on_each_pair's_order": {"agree": 15, "disagree": 0}, "mean_difference": -22.8, "mean_absolute_difference_as_percent_of_the_mean_size": 8.5, "mean_absolute_difference_in_changes_between_members_as_percent_of_their_mean_size": 6.7}, "LDA against r²SCAN+rVV10": {"on_each_member's_sign": {"agree": 6, "disagree": 0}, "on_each_pair's_order": {"agree": 15, "disagree": 0}, "mean_difference": -13.8, "mean_absolute_difference_as_percent_of_the_mean_size": 5.1, "mean_absolute_difference_in_changes_between_members_as_percent_of_their_mean_size": 1.9}, "HSE06 against r²SCAN+rVV10": {"on_each_member's_sign": {"agree": 6, "disagree": 0}, "on_each_pair's_order": {"agree": 15, "disagree": 0}, "mean_difference": -3.5, "mean_absolute_difference_as_percent_of_the_mean_size": 1.3, "mean_absolute_difference_in_changes_between_members_as_percent_of_their_mean_size": 1.2}}}]}